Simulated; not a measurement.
{"formula": "Ba2ScUO6", "space_group": "Fm-3m", "property": "magnetic ordering temperature, exchange couplings and magnons", "method": {"name": "r²SCAN+U (U = 1 eV on uranium) fit to collinear orders' energies, with a classical Monte Carlo", "program": "The DFT code and UppASD 6.0.2", "known_error": "Our tests had too few crystals with such spins to give its error."}, "notes": ["These values belong to the calculated collinear order, which may well not be the real one, and another order would have others.", "The couplings are from the energies of collinear orders, with the relaxed crystal held. 10 runs were made, in cells of up to 40 atoms. The k-meshes have 16 to 36 points.", "The Curie–Weiss temperature is much rougher than an ordering temperature, and can have the wrong sign where couplings compete.", "With the same couplings, quantum spins S would have mean-field and Curie–Weiss temperatures (S + 1)/S times as large as these classical ones.", "With a U the couplings and magnons may still be too strong. Classical spins order too low, which can hide that in the temperature.", "The remaining notes are on the crystal's structure and ground state.", "The ground state's moments on uranium are the spins alone, without the orbital moments that spin–orbit coupling brings. The real moments on uranium, and their order, may be quite different, or they may vanish.", "In our tests on UO₂, CeO₂ and CeF₃, the gap in r²SCAN+U was about 1 to 3 eV too narrow (against the measured gaps in Chen and Kaltsoyannis, J. Phys. Chem. C 126, 11426, 2022; Lukens et al., Chemical Science, 2023; and Itoh et al., Journal of Luminescence, 2009).", "With spin–orbit coupling a gap in r²SCAN+U is usually too narrow, so it needn't be nearer the real one than the gap without.", "r²SCAN+U can choose the wrong magnetic order, or give one to a crystal that really has none."], "caution": "Some of these results are doubtful; see the notes after them.", "values": {"neel_temperature_K": null}, "structure": {"cell": {"a": 8.514}, "sites": [["Ba", "8c", 0.25, 0.25, 0.25], ["Sc", "4a", 0, 0, 0], ["U", "4b", 0.5, 0.5, 0.5], ["O", "24e", 0.2478, 0, 0]], "relaxed_in": "r²SCAN+U (U = 1 eV on uranium)", "starting_structure": "a calculated one from the Materials Project"}, "ground_state": {"method": "r²SCAN+U", "program": "dft", "energy_above_hull_meV_per_atom": 0, "magnetic_order": "antiferromagnetic", "kind_of_order_is_decided_in_this_method": false}, "notes_on_the_results": {"notes": ["Because of the f moments of U, none of the figures below is given as a value.", "They are fitted to E = −Σ J e·e over pairs of unit vectors, so a positive J favours parallel spins. There are 2 couplings, out to 8.5 Å, which take in those of longer bonds. The fit misses the energies by 0.00 meV per spin, where those energies span 0.47 meV per spin. The spins are U 1.0 μB, by the orders' net moments. Spin–orbit coupling is left out, and the functional describes the f moments of U badly, so what follows may be far from the truth.", "The chief couplings in meV, each with the first atom's number of such neighbours and how their spins lie: U–U 0.00 (12 at 6.02 Å, half opposed), −0.08 (6 at 8.51 Å, opposed).", "All of one atom's couplings add up to: U +0.46 meV. In such a sum each counts as positive where it favours this order. In the model, parallel spins lie 0.47 meV per spin above this order, with the structure held.", "In the model this order is stable against every small turn, so no spiral, canting or other order lies lower.", "In a classical Monte Carlo (UppASD) it orders at 1.3 K, against 1.8 K in mean field. The order's stiffness depends on distant couplings, which stand in for all longer ones, so the Monte Carlo's figure is rough. The Curie–Weiss temperature is −1.9 K for these classical spins.", "Magnons, by UppASD's linear spin-wave theory without anisotropy: their band is 0.94 meV wide, and long waves travel at 0.70 km/s. But the long waves depend too much on distant couplings for that to be given as a value.", "The remaining notes are on the crystal's structure and ground state.", "One compound that might be among its lowest competing phases, Ba₁₇U₁₁O₄₂ (from the Materials Project, space group P-1, with 70 atoms in its primitive cell), went uncalculated, so the energy above the hull may be too low.", "The magnetic order is undecided, since the lowest states are too close to rank with confidence.", "The gap depends on the order: in r²SCAN+U and on the same k-points, another state, with a net moment of 1.0 μB per formula unit, has a gap that is 0.05 eV narrower."]}, "run_times": {"this_property": ["r²SCAN+U single point, 6 runs (spin-polarised): from 37 s (20 atoms, 32 k-points) to 2.2 min (40 atoms, 16 k-points) on 4 vCPUs (Intel Xeon), summing to 6.0 min.", "r²SCAN+U single point, 4 runs (40 atoms, 16 k-points, spin-polarised): 16 to 55 s each on 16 vCPUs, summing to 2.2 min.", "UppASD, classical Heisenberg Monte Carlo temperature scan with the model's ground state and spin waves (2 spins and 18 couplings per cell, supercells of some thousands of spins): 23 s on 16 vCPUs (AMD EPYC).", "Together these used 66 vCPU-minutes."]}}